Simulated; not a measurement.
{"formula": "La4CoAg", "space_group": "P2_1/m", "property": "a calculation that gave no result", "of": {"calculation": "the spins' linear response", "settings": {"transition": "Curie", "functional": "r2SCAN"}}, "method": {"name": "the spins' linear response, for the crystal as relaxed in r²SCAN", "program": "dft"}, "notes": ["The remaining notes are on the crystal's structure and ground state.", "r²SCAN puts the magnetic metals Cr, Fe and Co too low in energy beside many of their compounds, so one that has been made can seem unstable, most of all where that element is among its competing phases."], "caution": "The crystal's structure or ground state is in some doubt; see the notes after the results.", "structure": {"cell": {"a": 6.33, "b": 7.178, "c": 8.374, "beta": 110.75}, "sites": [["La", "2e", 0.0543, 0.25, 0.4242], ["La", "2e", 0.0754, 0.25, 0.8644], ["La", "4f", 0.4697, 0.0094, 0.2786], ["Co", "2e", 0.7318, 0.25, 0.5654], ["Ag", "2e", 0.7125, 0.25, 0.055]], "relaxed_in": "r²SCAN", "starting_structure": "a calculated one from the Alexandria database"}, "ground_state": {"method": "r²SCAN", "program": "dft", "energy_above_hull_meV_per_atom": 51, "magnetic_order": "ferromagnetic", "kind_of_order_is_decided_in_this_method": false}, "notes_on_the_results": {"notes": ["The calculation in r²SCAN gave no ordering temperature. The response couldn't be completed, as happens where a moment dies on the finer mesh or the state is unstable, so there are no values.", "The remaining notes are on the crystal's structure and ground state.", "The magnetic order is undecided, since the lowest states are too close to rank with confidence. DFT often gives a metal weak moments that the real one lacks, so this one's may not be real."]}, "run_times": {"this_calculation": ["r²SCAN single point (12 atoms, 48 k-points, spin-polarised, light settings): 49 s on 4 vCPUs (AMD EPYC).", "r²SCAN single point with exchange couplings, stopped by an error (12 atoms, 288 k-points, spin-polarised): 7.4 min on 16 vCPUs (AMD EPYC).", "Together these used 2.0 vCPU-hours."]}}